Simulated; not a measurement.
{"formula": "Ni2ZrIn", "space_group": "Pmma", "property": "orbital make-up of the electronic states", "method": {"name": "r²SCAN, with Löwdin's projections of the states", "program": "our DFT code", "known_error": "In our tests on 61 crystals, our DFT code and VASP agreed within 0.05 eV on a centre and 1 point on a share nine times in ten, but another choice of orbitals often changes a share by 10 to 60% of itself, and typically moves a centre by 0.1 eV, or by 0.3 for an early metal's d and 0.7 for a metal's p."}, "notes": ["Our DFT code projects the states on free atoms' orbitals, made orthogonal by Löwdin's method, and our own script averages over energy, so counts and shares are approximate.", "A shell's centre is the mean energy of the middle 80% of its filled states, over all its element's atoms, and its marks are the means around their 10% and 90% points. Its count includes its share of the bonds, so a formally empty shell has one too.", "Energies are from the Fermi level, and states are counted down to −12 eV, or −17 for Zr 4d, In 5s and In 5p. A shell may have gaps between its marks, so its centre is a mean and needn't be a level. Weight in a distant band can pull a mark far out, and the centre too.", "Densities of states are of both spins, and are converged to about 5%, except beside narrow peaks and in dips. Those at the Fermi level are averaged over about 0.1 eV, so beside a steep edge they take in its tail.", "The rest of the states lies in shells that aren't named, such as most elements' outer s, or in no orbital, as between the atoms. Most metals' empty p shells aren't projected on, so their neighbours' counts and shares take in part of that weight.", "These states are calculated without spin–orbit coupling, which would split In 5p."], "caution": "The crystal's structure or ground state is in some doubt; see the notes after the results.", "structure": {"cell": {"a": 4.892, "b": 3.91, "c": 6.769}, "sites": [["Ni", "2a", 0, 0, 0], ["Ni", "2f", 0.25, 0.5, 0.1165], ["Zr", "2f", 0.25, 0.5, 0.7434], ["In", "2e", 0.25, 0, 0.3658]], "relaxed_in": "r²SCAN", "starting_structure": "a calculated one from the Alexandria database"}, "values": {"filled_shells": {"Ni 3d": {"electrons_per_atom": 8.8, "centre_eV": -2.19, "lower_mark_eV": -3.7, "upper_mark_eV": -0.9}, "Zr 4d": {"electrons_per_atom": 3.1, "centre_eV": -2.51, "lower_mark_eV": -5.2, "upper_mark_eV": -0.4}, "In 5s": {"electrons_per_atom": 1.1, "centre_eV": -6.48, "lower_mark_eV": -8.5, "upper_mark_eV": -2.6}, "In 5p": {"electrons_per_atom": 2.4, "centre_eV": -3.21, "lower_mark_eV": -6.6, "upper_mark_eV": -0.8}}, "states_at_the_fermi_level_per_eV_per_atom": 0.48, "mean_states_per_eV_per_atom_in_ranges_from_the_fermi_level": {"−1.5 to 0 eV": 1.22, "−0.3 to 0 eV": 0.6, "0 to 0.3 eV": 0.4, "0 to 1.5 eV": 0.69}, "shares_at_the_fermi_level_percent": {"Ni 3d": 44, "Zr 4d": 33, "In 5p": 11, "In 5s": 2, "the rest": 11}, "states_at_the_fermi_level_per_eV_per_atom_of_its_element": {"Ni 3d": 0.42, "Zr 4d": 0.63, "In 5s": 0.031, "In 5p": 0.22}}, "ground_state": {"method": "r²SCAN", "program": "our DFT code", "energy_above_hull_meV_per_atom": 40, "magnetic_order": "none"}, "notes_on_the_results": {"notes": ["Within 1.5 eV of the Fermi level the density of states, per eV and atom and averaged over about 0.1 eV, is highest (2.35) at −1.15 eV. Within 1.5 eV of the Fermi level it is lowest (0.36) at +0.20 eV.", "The remaining notes are on the crystal's structure and ground state.", "Another structure of this formula, one from the Materials Project in space group Fm-3m, lies 39 meV per atom below the crystal."]}, "run_times": {"this_property": ["Our DFT code, r²SCAN single point with density of states (8 atoms, 378 k-points, 2,380-point k-mesh for the density of states): 30 s on 16 vCPUs (Intel Xeon)."]}}